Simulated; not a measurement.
{"formula": "SrAu2P4", "space_group": "Fddd", "property": "refractive index and optical absorption", "method": {"name": "r²SCAN by independent particles, moved to HSE06's gap, without excitons, local fields, phonons or spin–orbit coupling", "program": "dft", "known_error": "In our tests on 54 crystals with direct gaps over 1.2 eV, it missed the refractive index measured below the gap by 3% on average, while Abbe numbers were about a quarter too high, and absorption near the edge was often only half the measured."}, "notes": ["If p, d or f levels of Au form a band edge, spin–orbit coupling mixes them, which can brighten a weak or forbidden transition, though not one that parity forbids, and can shrink the spread between polarisations.", "Coordinates of k are in the reciprocal axes of the conventional cell."], "caution": "Some of these results are doubtful; see the notes after them.", "values": {"refractive_index_at_long_wavelengths": 3.4, "electronic_permittivity": 11.6, "refractive_index_at_589_nm": 4.27, "refractive_index_at_589_nm_by_polarisation": {"along a": 4.11, "along b": 4.83, "along c": 3.79}, "birefringence_at_long_wavelengths": 0.529, "birefringence_at_589_nm": 1.038, "abbe_number": null, "onset_of_direct_absorption_at_1_per_μm_eV": 1.27, "onset_above_band_gap_eV": 0.88, "onset_of_direct_absorption_at_10_per_μm_eV": 2.03, "direct_absorption_at_589_nm_per_μm": 13, "efficiency_of_an_ideal_solar_cell_0.5_μm_thick_by_direct_absorption_percent": 5.0}, "structure": {"origin_choice": 2, "cell": {"a": 6.182, "b": 9.184, "c": 21.999}, "sites": [["Sr", "8a", 0.125, 0.125, 0.125], ["Au", "16g", 0.125, 0.125, 0.2949], ["P", "32h", 0.0551, 0.014, 0.5476]], "relaxed_in": "r²SCAN", "starting_structure": "a calculated one, made by putting other elements into a structure from the Materials Project or the Crystallography Open Database and relaxing it with the learned potential PET-OMat"}, "ground_state": {"method": "r²SCAN", "program": "dft", "energy_above_hull_meV_per_atom": 22, "magnetic_order": "none"}, "notes_on_the_results": {"notes": ["Every transition is moved up by 0.25 eV, which makes the least direct gap 0.91 eV, as in HSE06. The band gap in HSE06 is 0.38 eV, and without phonons nothing is absorbed between the two.", "The transition across r²SCAN's least direct gap, at a point near k = (0.68, 0.12, 0), is forbidden or nearly so: its Kane energy 2|p|²/m is under 0.01 eV. The first transition at that point whose mean Kane energy is 1 eV or more lies 1.70 eV higher.", "Direct absorption that is under 1 per μm, but can still matter in a thick piece, begins at the least direct gap of 0.91 eV.", "Some polarisation reaches 1 per μm at 1.04 eV, and at 1.43 eV all of them do, a spread of 0.39 eV. By axis, it is first reached at 1.04 eV along a, 1.23 eV along b and 1.43 eV along c. In between, the strongest absorption falls back to 0.82 per μm, at 1.16 eV.", "Up to 8 eV, the mean ε₂, smoothed, has peaks of 12 at 2.7 eV and 16 at 3.9 eV.", "Light of 589 nm lies above the direct gap, so the index there is the real part of a complex one, which we haven't tested and which can change fast with the wavelength. The mean index rises by 0.2189 from 656 to 486 nm, for an Abbe number of 15.0, which doesn't count, since the crystal absorbs at or near those wavelengths.", "Sunlight (AM1.5G) offers 67.1 mA/cm² above the band gap of 0.38 eV, of which a film 500 nm thick on a mirror, with no reflection at its front, absorbs 41.3 by direct transitions. With only the radiative loss of a perfect absorber with that gap, a film's efficiency would be 5.0%. With so indirect a gap a real film also absorbs with a phonon's help, as silicon does, and could be far more efficient.", "Spin–orbit coupling, which is left out, widens the band gap by 0.07 eV, but hardly changes the least direct one.", "The onsets share the error of HSE06's gap. In our tests on 27 semiconductors to which it gave under 1 eV, HSE06 missed the measured gap by 0.2 eV on average.", "The remaining notes are on the crystal's structure and ground state.", "In r²SCAN, a gap as narrow as this crystal's is often half the real one, or less."]}, "run_times": {"this_property": ["HSE06 single point with band energies, 3 runs (14 atoms, 75 k-points): from 43 s (bands at 5 k-points) to 61 s (bands at 16 k-points) on 16 vCPUs (AMD EPYC), summing to 2.6 min.", "r²SCAN single point with independent-particle optics, 2 runs (14 atoms, 96 k-points): 23 s (1 k-point for the optics, 31 empty bands) and 11 min (69 empty bands) on 4 vCPUs (AMD EPYC).", "Together these used 89 vCPU-minutes."]}}